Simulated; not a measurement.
{"formula": "Hf2Rh4Pt2B", "space_group": "I4/mmm", "property": "plasma frequency and Fermi velocity", "method": {"name": "r²SCAN", "program": "The DFT code and BoltzTraP2 26.3.1", "known_error": "In our tests on 28 metals, its plasma frequencies missed the measured ones by 13% in the median and were mostly too high, most of all in the magnets Fe and FeSn, at 1.7 and 2.6 times the measured."}, "notes": ["BoltzTraP2 interpolated the bands from 936 irreducible k-points. The sums over the Fermi surface are at 300 K, without spin–orbit coupling. The plasma frequency is Drude's, unscreened. All electrons are taken to have one mean free path λ, which isn't calculated. Correlations that make electrons heavier are left out."], "values": {"plasma_frequency_eV": 3.14, "rms_fermi_velocity_1e5_m_per_s": 3.14, "resistivity_times_mean_free_path_1e-16_ohm_m2": 17.4, "lowest_plasma_frequency_eV": 3.07, "highest_plasma_frequency_eV": 3.17, "resistivity_times_mean_free_path_along_best_axis_1e-16_ohm_m2": 16.6, "resistivity_times_mean_free_path_along_worst_axis_1e-16_ohm_m2": 19.4}, "structure": {"cell": {"a": 5.725, "c": 7.969}, "sites": [["Hf", "4d", 0, 0.5, 0.25], ["Rh", "8h", 0.2547, 0.2547, 0], ["Pt", "4e", 0, 0, 0.2598], ["B", "2a", 0, 0, 0]], "relaxed_in": "r²SCAN", "starting_structure": "a calculated one from the Alexandria database"}, "ground_state": {"method": "r²SCAN", "program": "dft", "energy_above_hull_meV_per_atom": 0, "magnetic_order": "none"}, "notes_on_the_results": {"notes": ["The plasma frequency is 3.17 eV in the ab plane and 3.07 along c, with a root mean square of 3.14. On their own k-mesh, these sums have 0.56 states per eV and atom at the Fermi level.", "The resistivity times λ is 16.6 × 10⁻¹⁶ Ω m² in the ab plane and 19.4 along c, with a harmonic mean of 17.4."]}, "run_times": {"this_property": ["r²SCAN single point with band energies, 2 runs (9 atoms, 7×7×7 k-mesh): 17 s (bands at 59 k-points) and 26 s (bands at 150 k-points) on 4 vCPUs (AMD EPYC).", "r²SCAN single point with band energies, 5 runs (9 atoms, 7×7×7 k-mesh): from 14 s (bands at 320 k-points) to 22 s (bands at 936 k-points) on 16 vCPUs (AMD EPYC), summing to 80 s.", "BoltzTraP2, band interpolation and Boltzmann transport, 4 runs (9 atoms, 9 bands): from 5 s (150 irreducible k-points) to 16 s (936 irreducible k-points) on 4 vCPUs (AMD EPYC), summing to 35 s.", "Together these used 27 vCPU-minutes."]}}